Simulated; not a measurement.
{"material": "Os(0001) on NbB(010) (CrB structure)", "family": "metal films on borides", "design": {"metal": "Os(0001)", "substrate": "NbB(010)"}, "interface": "Os(0001) on NbB(010) (CrB structure)", "metal_structure": "hcp", "model": "A clean film on a clean face, at 0 K. It is strained to a common cell with at least six of its atoms to a layer, and never to a smaller one or a multiple of that, even where the two lattices match, so it usually meets the face at many different sites. The work of adhesion is the work to part them, or twice the metal's surface energy if that is less. The contact angle follows from it by the Young–Dupré equation.", "method": "r²SCAN+rVV10 with PAW at 450 eV, in the DFT code. The learned potential PET-MAD searched for the face's reconstruction and the film's placing, and DFT relaxed the lowest that it found, with the ceramic's lower half held and the film's outer layers rigid. There is no dipole correction. Each material's crystal and surface energy, and an insulator's band edges, were calculated once beforehand, and aren't among this design's timed runs.", "check_against_measurements": {"summary": "The work of adhesion was compared with published wetting, mostly read at second hand (Samsonov 1973, Passerone 2006 and 2007, and others). Nearly all is of liquid drops, whose works were divided by 0.78, the median ratio of the liquids' measured tensions to the calculated surface energies. On 18 pairs, changes were 1.21 J/m² off, against 1.36 for predicting none. All 18 were calculated to wet fully, though 13 were measured at over 90°, perhaps on oxidised faces. Each value is then twice the metal's surface energy, whatever the substrate. With one disputed pair, Cu on TiB₂, the method is no better than predicting no change. The height is unchecked. Those pairs are all on TiB₂, ZrB₂ and HfB₂, so the other borides are unchecked, as are films of Sb, Bi and compounds.", "properties": {"work of adhesion": {"bar": "missed, with an error in a change of 1.21 J/m² where at most 0.45 was allowed, and 55% of signs right where 80% were needed", "least_change_taken_as_resolved": "1.3 J/m²"}}}, "work_of_adhesion_J_per_m2": 5.39, "work_to_part_J_per_m2": 5.39, "work_to_part_before_sides_relax_J_per_m2": 5.82, "work_to_part_by_PET_MAD_J_per_m2": 4.56, "given_back_as_sides_relax_J_per_m2": {"film": 0.25, "ceramic": 0.18}, "contact_angle_degrees": 61, "metal_surface_energy_J_per_m2": 3.64, "ceramic_surface_energy_mean_of_both_faces_J_per_m2": 3.72, "first_layer_above_highest_ceramic_atom_angstrom": 2.27, "first_layer_to_nearest_ceramic_atom": {"Os–Nb": {"least_angstrom": 2.52, "mean_angstrom": 2.69, "film_atoms": 11, "film_atoms_near_the_least": 10, "near_means_within_angstrom": 0.35}, "Os–B": {"least_angstrom": 2.91, "mean_angstrom": 3.45, "film_atoms": 11, "film_atoms_near_the_least": 3, "near_means_within_angstrom": 0.35}}, "in_the_top_angstrom_of_a_cell_of_the_bare_face": "1 Nb and 1 B", "area_angstrom2": 72.9, "film_principal_strains": [0.0452, -0.0177], "angle_as_laid_between_film_shortest_in_plane_bond_and_face_shortest_repeat_degrees": 24.8, "k_mesh": [4, 3, 1], "crystals": ["NbB is indexed in Cmcm, with a = 3.293 Å, b = 8.729 Å, c = 3.163 Å, as DFT relaxed it. It started from the Crystallography Open Database's entry 1511254, which PET-MAD relaxed first."], "structure_relaxed_by_PET_MAD": {"cell_angstrom": [[-6.586, 3.163, 0.0], [-3.293, -9.489, 0.0], [0.0, 0.0, 26.705]], "elements": ["Nb", "Nb", "Nb", "Nb", "Nb", "Nb", "Nb", "B", "B", "B", "B", "B", "B", "B", "B", "B", "B", "B", "B", "B", "B", "Nb", "Nb", "Nb", "Nb", "Nb", "Nb", "Nb", "Nb", "Nb", "Nb", "Nb", "Nb", "Nb", "Nb", "B", "B", "B", "B", "B", "B", "B", "B", "B", "B", "B", "B", "B", "B", "Nb", "Nb", "Nb", "Nb", "Nb", "Nb", "Nb", "Os", "Os", "Os", "Os", "Os", "Os", "Os", "Os", "Os", "Os", "Os", "Os", "Os", "Os", "Os", "Os", "Os", "Os", "Os", "Os", "Os", "Os", "Os", "Os", "Os", "Os", "Os", "Os", "Os", "Os", "Os", "Os", "Os", "Os", "Os", "Os", "Os", "Os", "Os", "Os", "Os", "Os", "Os", "Os"], "positions_angstrom": [[-3.293, -3.955, 5.5], [-6.586, -3.955, 5.5], [-3.293, -0.792, 5.5], [-6.586, -0.792, 5.5], [-3.293, -7.118, 5.5], [-6.586, -7.118, 5.5], [-6.586, 2.371, 5.5], [-4.94, -5.536, 6.255], [-8.233, -5.536, 6.255], [-4.94, -2.373, 6.255], [-8.233, -2.373, 6.255], [-1.647, 0.79, 6.255], [-4.94, 0.79, 6.255], [-1.647, -2.373, 6.255], [-4.939, -3.954, 7.205], [-8.232, -3.954, 7.205], [-4.939, -0.791, 7.205], [-1.646, -3.954, 7.205], [-4.939, -7.117, 7.205], [-4.939, 2.372, 7.205], [-1.646, -0.791, 7.205], [-3.293, -5.535, 7.985], [-6.586, -5.535, 7.985], [-3.293, -2.372, 7.985], [-6.586, -2.372, 7.985], [-3.293, -8.698, 7.985], [-3.293, 0.791, 7.985], [-6.586, 0.791, 7.985], [-4.933, -3.952, 9.86], [-8.249, -3.946, 9.818], [-4.923, -0.796, 9.818], [-1.654, -3.95, 9.861], [-4.951, -7.108, 9.822], [-4.938, 2.372, 9.826], [-1.632, -0.8, 9.817], [-3.305, -5.532, 10.643], [-6.625, -5.535, 10.613], [-3.281, -2.374, 10.648], [-6.587, -2.37, 10.594], [-3.313, -8.695, 10.602], [-3.268, 0.788, 10.6], [-6.545, 0.792, 10.613], [-3.294, -3.947, 11.691], [-6.623, -3.954, 11.51], [-3.255, -0.805, 11.506], [-6.551, -0.787, 11.512], [-3.327, -7.103, 11.506], [-6.6, -7.118, 11.513], [-6.567, 2.369, 11.515], [-5.001, -5.492, 12.413], [-8.312, -5.471, 12.438], [-4.971, -2.355, 12.417], [-8.211, -2.367, 12.413], [-1.64, 0.77, 12.464], [-4.843, 0.714, 12.442], [-1.573, -2.395, 12.421], [-4.455, -1.289, 14.763], [-1.822, -1.521, 14.809], [-5.734, 1.311, 14.796], [-5.998, -3.64, 14.686], [-3.293, -3.987, 14.248], [-7.152, -1.057, 14.665], [-7.437, -5.957, 14.823], [-4.751, -6.319, 14.82], [-8.678, -3.423, 14.773], [-6.306, -8.488, 14.802], [-3.564, -8.785, 14.817], [-5.893, -2.022, 16.845], [-3.214, -2.335, 16.877], [-7.127, 0.562, 16.892], [-7.378, -4.311, 16.892], [-4.672, -4.575, 16.817], [-2.016, -4.861, 16.81], [-8.892, -6.61, 16.934], [-6.189, -6.914, 16.94], [-3.486, -7.199, 16.938], [-4.436, 0.312, 16.914], [-5.018, -9.46, 16.931], [-4.49, -1.33, 19.05], [-1.796, -1.618, 19.05], [-5.688, 1.258, 19.05], [-5.987, -3.63, 19.05], [-3.293, -3.918, 19.05], [-7.185, -1.042, 19.05], [-7.484, -5.931, 19.05], [-4.79, -6.218, 19.05], [-8.682, -3.343, 19.05], [-6.286, -8.518, 19.05], [-3.592, -8.806, 19.05], [-5.887, -2.001, 21.205], [-3.193, -2.288, 21.205], [-7.085, 0.587, 21.205], [-7.384, -4.301, 21.205], [-4.69, -4.589, 21.205], [-1.996, -4.876, 21.205], [-8.881, -6.602, 21.205], [-6.187, -6.889, 21.205], [-3.492, -7.177, 21.205], [-4.391, 0.3, 21.205], [-4.989, -9.477, 21.205]]}, "structure_relaxed_by_DFT": {"cell_angstrom": [[-6.586, 3.163, 0.0], [-3.293, -9.489, 0.0], [0.0, 0.0, 26.705]], "elements": ["Nb", "Nb", "Nb", "Nb", "Nb", "Nb", "Nb", "B", "B", "B", "B", "B", "B", "B", "B", "B", "B", "B", "B", "B", "B", "Nb", "Nb", "Nb", "Nb", "Nb", "Nb", "Nb", "Nb", "Nb", "Nb", "Nb", "Nb", "Nb", "Nb", "B", "B", "B", "B", "B", "B", "B", "B", "B", "B", "B", "B", "B", "B", "Nb", "Nb", "Nb", "Nb", "Nb", "Nb", "Nb", "Os", "Os", "Os", "Os", "Os", "Os", "Os", "Os", "Os", "Os", "Os", "Os", "Os", "Os", "Os", "Os", "Os", "Os", "Os", "Os", "Os", "Os", "Os", "Os", "Os", "Os", "Os", "Os", "Os", "Os", "Os", "Os", "Os", "Os", "Os", "Os", "Os", "Os", "Os", "Os", "Os", "Os", "Os", "Os"], "positions_angstrom": [[-3.293, -3.955, 5.5], [-6.586, -3.955, 5.5], [-3.293, -0.792, 5.5], [-6.586, -0.792, 5.5], [-3.293, -7.118, 5.5], [-6.586, -7.118, 5.5], [-6.586, 2.371, 5.5], [-4.94, -5.536, 6.255], [-8.233, -5.536, 6.255], [-4.94, -2.373, 6.255], [-8.233, -2.373, 6.255], [-1.647, 0.79, 6.255], [-4.94, 0.79, 6.255], [-1.647, -2.373, 6.255], [-4.939, -3.954, 7.205], [-8.232, -3.954, 7.205], [-4.939, -0.791, 7.205], [-1.646, -3.954, 7.205], [-4.939, -7.117, 7.205], [-4.939, 2.372, 7.205], [-1.646, -0.791, 7.205], [-3.293, -5.535, 7.985], [-6.586, -5.535, 7.985], [-3.293, -2.372, 7.985], [-6.586, -2.372, 7.985], [-3.293, -8.698, 7.985], [-3.293, 0.791, 7.985], [-6.586, 0.791, 7.985], [-4.943, -3.952, 9.886], [-8.248, -3.944, 9.86], [-4.928, -0.796, 9.855], [-1.648, -3.955, 9.884], [-4.95, -7.102, 9.86], [-4.937, 2.375, 9.871], [-1.634, -0.801, 9.857], [-3.306, -5.526, 10.662], [-6.624, -5.533, 10.637], [-3.284, -2.377, 10.65], [-6.59, -2.368, 10.626], [-3.315, -8.692, 10.613], [-3.267, 0.789, 10.612], [-6.544, 0.794, 10.638], [-3.296, -3.948, 11.634], [-6.623, -3.948, 11.55], [-3.255, -0.804, 11.527], [-6.556, -0.788, 11.548], [-3.33, -7.1, 11.532], [-6.593, -7.115, 11.535], [-6.57, 2.374, 11.537], [-4.999, -5.488, 12.448], [-8.323, -5.466, 12.469], [-4.958, -2.353, 12.435], [-8.223, -2.369, 12.454], [-1.642, 0.783, 12.49], [-4.836, 0.722, 12.468], [-1.591, -2.398, 12.43], [-4.45, -1.333, 14.778], [-1.8, -1.575, 14.805], [-5.719, 1.249, 14.81], [-6.032, -3.682, 14.672], [-3.288, -3.94, 14.542], [-7.127, -1.076, 14.679], [-7.431, -5.999, 14.826], [-4.757, -6.379, 14.805], [-8.685, -3.486, 14.778], [-6.274, -8.563, 14.824], [-3.558, -8.822, 14.832], [-5.898, -2.067, 16.845], [-3.205, -2.371, 16.882], [-7.116, 0.528, 16.907], [-7.369, -4.358, 16.9], [-4.677, -4.635, 16.838], [-2.011, -4.921, 16.823], [-8.885, -6.668, 16.942], [-6.183, -6.949, 16.948], [-3.49, -7.226, 16.951], [-4.419, 0.259, 16.929], [-5.009, -9.526, 16.948], [-4.485, -1.374, 19.018], [-1.791, -1.662, 19.018], [-5.683, 1.214, 19.018], [-5.982, -3.674, 19.018], [-3.288, -3.962, 19.018], [-7.179, -1.087, 19.018], [-7.479, -5.975, 19.018], [-4.784, -6.262, 19.018], [-8.676, -3.387, 19.018], [-6.281, -8.563, 19.018], [-3.587, -8.85, 19.018], [-5.882, -2.045, 21.173], [-3.188, -2.333, 21.173], [-7.08, 0.543, 21.173], [-7.379, -4.346, 21.173], [-4.685, -4.633, 21.173], [-1.99, -4.921, 21.173], [-8.876, -6.646, 21.173], [-6.182, -6.933, 21.173], [-3.487, -7.221, 21.173], [-4.385, 0.255, 21.173], [-4.984, -9.521, 21.173]]}, "run_times": ["search of a film's placings with PET-MAD (100 atoms): 53 s on 16 vCPUs (AMD EPYC).", "r²SCAN+rVV10 relaxation of a slab, 5 runs (44 to 100 atoms): 95 to 447 s each on 16 vCPUs (Intel Xeon)."]}